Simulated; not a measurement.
{"formula": "VPd6Ag", "space_group": "P4/mmm", "property": "magnetocrystalline anisotropy and orbital moments", "method": {"name": "r²SCAN with spin–orbit coupling, in the projected form, by second variation, summed by tetrahedra", "program": "dft", "known_error": "On 20 ferromagnetic metals in our tests, given their measured structures and orders, it had the measured easy direction for 16 and the anisotropy constant within a factor of two for 10, but another order can reverse its sign. r²SCAN has no unique form for spins that can tilt. On 60 random magnets with small cells, in the DFT code but with smearing, older PAW data and coarser k-meshes, the spin–orbit part in its multicollinear form, which we trust less, differed from the projected form's by a median of 21%, and had the other sign for 6. In the projected form, second variation came within 10% of self-consistent runs for 56 of the 58 of those that had both."}, "notes": ["In the calculated order, spins are opposed in all of the V–V pairs at 3.90 Å and in none at 5.52 Å. The real crystal's pattern can be another.", "The anisotropy is for 0 K, and includes the dipolar energy. We haven't tested the orbital moments against measurements.", "The remaining notes are on the crystal's structure and ground state.", "r²SCAN can give a metal moments that are too large, or that the real one lacks, and can choose the wrong order."], "structure": {"cell": {"a": 3.903, "c": 7.853}, "sites": [["V", "1a", 0, 0, 0], ["Pd", "1c", 0.5, 0.5, 0], ["Pd", "1d", 0.5, 0.5, 0.5], ["Pd", "4i", 0, 0.5, 0.2381], ["Ag", "1b", 0, 0, 0.5]], "relaxed_in": "r²SCAN", "starting_structure": "a calculated one from the Alexandria database"}, "values": {"anisotropy_constant_MJ_per_m3": 0.052, "anisotropy_energy_meV_per_magnetic_atom": 0.039, "easy_axis": "c", "direction_is_clear_of_the_k_point_error": true, "orbital_moments_μB": {"spins along c": {"V": 0.022}, "spins along a": {"V": 0.021}}}, "ground_state": {"method": "r²SCAN", "program": "dft", "energy_above_hull_meV_per_atom": 7, "magnetic_order": "antiferromagnetic"}, "notes_on_the_results": {"notes": ["Spin–orbit coupling is added to the collinear state by second variation. In r²SCAN the spin moments within atomic spheres are V ±1.45 μB.", "The easy axis is c. Spins at right angles to it, along a, cost 0.0387 meV per magnetic atom more, so K = 0.052 MJ/m³, to within about 0.012 from the k-points and how they are summed.", "In meV per magnetic atom, the energy along a less that along c is made of +0.0245 from spin–orbit coupling in second variation with smearing, +0.0099 from removing the smearing and +0.0043 from the dipolar fields between the atoms (without a sample's shape). Half the change in each element's spin–orbit energy is V −0.0015, Pd +0.0256, Ag −0.0141. That splits what two elements cause together equally between them, and would add up to the first part if second order were exact. Here the shares add up to +0.0099, which is far from it, so they are at best a rough guide to which element causes the anisotropy.", "Orbital moments are means over a site's atoms, projected on orthogonalised (Löwdin) atomic orbitals, in second variation, and positive where parallel to the atom's spin.", "The dipolar part is summed over the spin density of the run without spin–orbit coupling. It leaves out each atom's field on itself, taking an atom to be all the points that lie nearest to it. With touching spheres as the atoms, it would be +0.0040 meV per magnetic atom, in place of +0.0043.", "In its projected form, r²SCAN sees the spin density only along the direction that is being tested, so a tilt of the spins away from that direction has no exchange field.", "By the DFT code's own check, second variation's spin–orbit part may be off even in sign, through terms of higher order in the coupling or too coarse a k-mesh.", "The finest k-mesh has 1,960 points. The directions' energies are summed on it by tetrahedra, which have no smearing but converge more slowly with the k-mesh. The density, the spin and orbital moments and the elements' shares have a Gaussian smearing of 0.1 eV. The PAW data and the cutoff, of 462 eV, are the defaults of the DFT code."]}, "run_times": {"this_property": ["r²SCAN single point (16 atoms, 245 k-points, spin-polarised): 30 s on 8 vCPUs (Intel Xeon).", "NumPy and SciPy, dipolar sum over the spin density: 6 s on 8 vCPUs (Intel Xeon).", "r²SCAN single point with force-theorem magnetic anisotropy, continued from the converged state (16 atoms, 245 k-points, 1,960-point k-mesh for the non-self-consistent bands, spin-polarised): 4.5 min on 8 vCPUs (Intel Xeon).", "Together these used 40 vCPU-minutes."]}}